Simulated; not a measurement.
{"material": "amorphous Sc₀.₈Zr₀.₂O₁.₆ on monolayer WSe₂", "family": "amorphous insulators on monolayer channels", "design": {"channel": "WSe2", "host": "Sc", "guest": "Zr", "share": 0.2, "nitrogen": 0}, "what": "one cell of amorphous Sc₀.₈Zr₀.₂O₁.₆", "formula": "Sc32Zr8O64", "method": "Quenched from the melt with the learned potential PET-MAD, which also gave the vibrations, and relaxed with its cell in r²SCAN (our DFT code). The gap with vibrations is from one snapshot, so its difference from the gap at rest is noisy. A gap is at Γ. It passes over one filled level for every 20 anions, and up to as many empty ones that are spread over fewer than ten atoms. Our DFT code is version 0.2.0, and VASP is version 6.6.1, in our patched build r10. PET-MAD gives forces in two ways, as the gradient of its energy and by a quicker direct prediction, which needn't agree with it. This cell was quenched with the gradient, and the glasses in the method's own check against measurements with the direct forces. The optical permittivity is from r²SCAN in VASP.", "check_against_measurements": {"summary": "This method failed its check, against 20 barriers for holes by photoemission on MoS₂ and WS₂ of one or more layers. A change of insulator was 1.31 eV off (root mean square), where 0.5 was allowed and predicting no change gives 1.28. The values were 1.0 eV off, and the worst, one each of TiO₂ and ZnO, 2.5 eV. Three changes of channel on silica were 0.95 eV off, against 0.57. Six conduction edges by internal photoemission were from 0.4 eV too low to 1.4 eV too high. These figures are from before hydrogen was tethered to the anions in the melt. The channel's gap, which the barrier for electrons subtracts, is unchecked, as are the density, the permittivity and the bonds.", "properties": {}}, "caveats": ["By our own rule, a cell is partly crystallised if its cations' strongest Bragg peak is over half a perfect crystal's. Glassy ones have 0.15 to 0.4 of it, and some lie between.", "The hybrid's gaps of these glasses can miss those of real films by about 2 eV either way. Silica's is 9.9 eV against a measured 8.9 (Afanas'ev and Stesmans, 2000)."], "quench_ps": 13.8, "partly_crystallised": false, "density_g_cm3": 4.066, "optical_permittivity_zz": 4.286, "gap_ev": {"r2scan": 4.138, "hse06": 5.245, "dielectric_dependent_pbe0": 5.85, "dielectric_dependent_pbe0_with_vibrations": 5.497}, "cations": {"Sc": {"anions_around": 5.938, "median_bond_angstrom": 2.11}, "Zr": {"anions_around": 6.375, "median_bond_angstrom": 2.091}}, "largest_force_left_ev_angstrom": 0.034, "structure_from_learned_potential": {"lattice_angstrom": [[10.933, 0.0, 0.0], [0.0, 10.933, 0.0], [0.0, 0.0, 10.933]], "sites_fractional": [["O", 0.809, 0.2774, 0.85], ["O", 0.3056, 0.4012, 0.6672], ["Sc", 0.7308, 0.69, 0.9196], ["O", 0.8069, 0.5261, 0.8662], ["Sc", 0.0018, 0.5498, 0.8806], ["Zr", 0.0084, 0.4245, 0.2201], ["O", 0.757, 0.0301, 0.3123], ["O", 0.6309, 0.0544, 0.0982], ["Zr", 0.7824, 0.627, 0.2635], ["O", 0.5915, 0.7295, 0.2767], ["O", 0.6718, 0.5888, 0.0772], ["Zr", 0.562, 0.9901, 0.9348], ["Sc", 0.2368, 0.5663, 0.3432], ["O", 0.5774, 0.2869, 0.1379], ["O", 0.3426, 0.6296, 0.4897], ["Sc", 0.7154, 0.4147, 0.9937], ["Sc", 0.3318, 0.9224, 0.2236], ["O", 0.8155, 0.818, 0.2317], ["Sc", 0.3227, 0.7321, 0.9229], ["O", 0.1096, 0.6331, 0.4784], ["Sc", 0.0766, 0.71, 0.1202], ["Zr", 0.4984, 0.6326, 0.1368], ["Sc", 0.8004, 0.9173, 0.7069], ["Sc", 0.1862, 0.2585, 0.7786], ["O", 0.55, 0.3825, 0.9364], ["Sc", 0.1644, 0.8172, 0.437], ["O", 0.6981, 0.8529, 0.0169], ["O", 0.4464, 0.8952, 0.6007], ["Zr", 0.3178, 0.9613, 0.7214], ["O", 0.5172, 0.4146, 0.4696], ["O", 0.3884, 0.2247, 0.3854], ["Zr", 0.6494, 0.9081, 0.2138], ["O", 0.8313, 0.6889, 0.4302], ["Sc", 0.4354, 0.4709, 0.8215], ["O", 0.3281, 0.3243, 0.1498], ["O", 0.3106, 0.3491, 0.907], ["Sc", 0.854, 0.8708, 0.419], ["Sc", 0.7026, 0.1221, 0.4755], ["O", 0.0992, 0.1707, 0.9275], ["O", 0.7016, 0.7806, 0.7607], ["O", 0.2739, 0.9569, 0.4006], ["Sc", 0.2225, 0.2384, 0.2864], ["Sc", 0.946, 0.63, 0.5633], ["O", 0.0686, 0.6362, 0.7213], ["Sc", 0.731, 0.1853, 0.1849], ["O", 0.2078, 0.0567, 0.1783], ["O", 0.0505, 0.2474, 0.1768], ["Sc", 0.2339, 0.5714, 0.6318], ["O", 0.0887, 0.1527, 0.3816], ["O", 0.6513, 0.5057, 0.3182], ["O", 0.1577, 0.6425, 0.9651], ["O", 0.5504, 0.1451, 0.5763], ["Sc", 0.2101, 0.0384, 0.9807], ["Sc", 0.9589, 0.2489, 0.0026], ["O", 0.6787, 0.2581, 0.3506], ["O", 0.1563, 0.3997, 0.3507], ["O", 0.396, 0.0549, 0.0396], ["O", 0.2995, 0.1148, 0.5938], ["O", 0.0434, 0.4226, 0.0171], ["Sc", 0.4992, 0.348, 0.2939], ["O", 0.5228, 0.1573, 0.8661], ["O", 0.9313, 0.6003, 0.1592], ["O", 0.4197, 0.7948, 0.0924], ["Sc", 0.6832, 0.5177, 0.7082], ["Sc", 0.2323, 0.461, 0.0376], ["O", 0.8827, 0.4605, 0.3503], ["O", 0.4502, 0.8673, 0.8421], ["O", 0.8265, 0.3356, 0.1164], ["O", 0.8869, 0.0867, 0.0927], ["O", 0.496, 0.9664, 0.3077], ["Sc", 0.7418, 0.4014, 0.4476], ["O", 0.7001, 0.0305, 0.8138], ["Sc", 0.5166, 0.5974, 0.4286], ["Sc", 0.4254, 0.032, 0.4702], ["O", 0.3863, 0.5682, 0.9985], ["Sc", 0.4301, 0.2939, 0.5706], ["O", 0.9315, 0.8086, 0.6175], ["Sc", 0.6563, 0.2066, 0.7508], ["O", 0.1657, 0.8991, 0.6262], ["O", 0.0529, 0.1875, 0.6571], ["O", 0.3472, 0.6493, 0.7547], ["Sc", 0.1253, 0.0755, 0.533], ["O", 0.7509, 0.9601, 0.5405], ["O", 0.8395, 0.4779, 0.6086], ["Sc", 0.0552, 0.8186, 0.7633], ["O", 0.7796, 0.243, 0.586], ["O", 0.5653, 0.3745, 0.7021], ["O", 0.2086, 0.8779, 0.8691], ["O", 0.5734, 0.6065, 0.8301], ["Zr", 0.8882, 0.9185, 0.0009], ["O", 0.6041, 0.6289, 0.5831], ["O", 0.413, 0.5338, 0.2661], ["Sc", 0.919, 0.3105, 0.6954], ["O", 0.2908, 0.1052, 0.8266], ["O", 0.9214, 0.736, 0.9361], ["Sc", 0.5256, 0.7479, 0.7016], ["O", 0.0451, 0.8986, 0.0945], ["O", 0.9424, 0.954, 0.8315], ["O", 0.0231, 0.9255, 0.3908], ["Zr", 0.4396, 0.2463, 0.0139], ["O", 0.1546, 0.5476, 0.182], ["O", 0.2107, 0.7627, 0.2639], ["Sc", 0.0319, 0.0541, 0.2322], ["O", 0.0546, 0.3996, 0.779]]}, "structure_after_r2scan": {"lattice_angstrom": [[10.825, -0.032, -0.163], [-0.032, 10.901, -0.012], [-0.163, -0.012, 11.051]], "sites_fractional": [["O", 0.8173, 0.2708, 0.8414], ["O", 0.3074, 0.3993, 0.6675], ["Sc", 0.729, 0.6897, 0.9239], ["O", 0.8041, 0.5235, 0.8727], ["Sc", 0.9999, 0.5491, 0.8775], ["Zr", 0.0049, 0.4237, 0.2154], ["O", 0.7661, 0.0341, 0.3123], ["O", 0.628, 0.0569, 0.1031], ["Zr", 0.7817, 0.627, 0.2645], ["O", 0.591, 0.732, 0.2791], ["O", 0.6678, 0.5926, 0.0805], ["Zr", 0.5624, 0.9909, 0.9383], ["Sc", 0.2334, 0.5676, 0.343], ["O", 0.5816, 0.2943, 0.1361], ["O", 0.3442, 0.6233, 0.4928], ["Sc", 0.7084, 0.4216, 0.0052], ["Sc", 0.3304, 0.9211, 0.2289], ["O", 0.8158, 0.817, 0.2393], ["Sc", 0.3217, 0.7313, 0.9236], ["O", 0.1085, 0.6344, 0.4796], ["Sc", 0.0715, 0.7099, 0.1149], ["Zr", 0.4939, 0.6342, 0.1436], ["Sc", 0.7949, 0.9156, 0.704], ["Sc", 0.1876, 0.2595, 0.7776], ["O", 0.5489, 0.3818, 0.9348], ["Sc", 0.1629, 0.8174, 0.437], ["O", 0.6989, 0.856, 0.019], ["O", 0.447, 0.894, 0.6065], ["Zr", 0.3192, 0.963, 0.7238], ["O", 0.5295, 0.4144, 0.4711], ["O", 0.3903, 0.2291, 0.3868], ["Zr", 0.6525, 0.9108, 0.217], ["O", 0.8253, 0.6865, 0.4331], ["Sc", 0.4333, 0.469, 0.8209], ["O", 0.3316, 0.3248, 0.1489], ["O", 0.3087, 0.3496, 0.908], ["Sc", 0.8535, 0.87, 0.4249], ["Sc", 0.7019, 0.1225, 0.4716], ["O", 0.0984, 0.1718, 0.9264], ["O", 0.7033, 0.7775, 0.7649], ["O", 0.2758, 0.9557, 0.4016], ["Sc", 0.2247, 0.2398, 0.2828], ["Sc", 0.9443, 0.6288, 0.5627], ["O", 0.0655, 0.6377, 0.7197], ["Sc", 0.734, 0.1873, 0.1859], ["O", 0.2107, 0.0565, 0.178], ["O", 0.0515, 0.2462, 0.1733], ["Sc", 0.2321, 0.5691, 0.6308], ["O", 0.0945, 0.1522, 0.3771], ["O", 0.6473, 0.5052, 0.314], ["O", 0.1564, 0.6413, 0.9645], ["O", 0.5541, 0.1455, 0.5781], ["Sc", 0.2084, 0.0376, 0.9798], ["Sc", 0.956, 0.2489, 0.996], ["O", 0.678, 0.2583, 0.3477], ["O", 0.1546, 0.4004, 0.3466], ["O", 0.3957, 0.057, 0.0355], ["O", 0.3046, 0.1127, 0.5937], ["O", 0.0404, 0.4225, 0.0131], ["Sc", 0.5022, 0.3498, 0.2933], ["O", 0.5268, 0.1577, 0.8679], ["O", 0.9274, 0.6006, 0.1592], ["O", 0.4117, 0.7953, 0.0964], ["Sc", 0.6835, 0.5147, 0.7111], ["Sc", 0.2317, 0.461, 0.0382], ["O", 0.8829, 0.4603, 0.3483], ["O", 0.4513, 0.8646, 0.8455], ["O", 0.8296, 0.3362, 0.1161], ["O", 0.8842, 0.087, 0.0875], ["O", 0.5014, 0.9692, 0.3132], ["Sc", 0.7432, 0.4013, 0.4473], ["O", 0.7021, 0.0261, 0.8178], ["Sc", 0.5187, 0.5982, 0.4315], ["Sc", 0.4294, 0.028, 0.4761], ["O", 0.3878, 0.568, 0.9993], ["Sc", 0.4337, 0.2956, 0.5688], ["O", 0.9285, 0.8114, 0.612], ["Sc", 0.6577, 0.2021, 0.7507], ["O", 0.1677, 0.8986, 0.6236], ["O", 0.0565, 0.187, 0.6522], ["O", 0.3447, 0.6477, 0.7561], ["Sc", 0.1279, 0.075, 0.5287], ["O", 0.7422, 0.9579, 0.5377], ["O", 0.8387, 0.4775, 0.6104], ["Sc", 0.0571, 0.8212, 0.7553], ["O", 0.7826, 0.2428, 0.5795], ["O", 0.5651, 0.3709, 0.7046], ["O", 0.2089, 0.878, 0.8666], ["O", 0.5727, 0.6038, 0.8301], ["Zr", 0.8873, 0.9219, 0.9915], ["O", 0.6037, 0.6298, 0.5881], ["O", 0.4092, 0.5361, 0.2704], ["Sc", 0.9216, 0.308, 0.6915], ["O", 0.2887, 0.1061, 0.8266], ["O", 0.9199, 0.7356, 0.9433], ["Sc", 0.5225, 0.7443, 0.705], ["O", 0.0453, 0.9014, 0.0906], ["O", 0.9439, 0.9505, 0.8249], ["O", 0.023, 0.9289, 0.3943], ["Zr", 0.4403, 0.2466, 0.0132], ["O", 0.1531, 0.5479, 0.1788], ["O", 0.2063, 0.7625, 0.2667], ["Sc", 0.0314, 0.0538, 0.2292], ["O", 0.0584, 0.4017, 0.7759]]}, "run_times": ["r²SCAN and HSE06 on the channel in our DFT code, 2 runs (3 to 12 atoms): 24 to 45 s each on 16 vCPUs (AMD EPYC, Intel Xeon).", "melt and quench of the film with PET-MAD, 16 runs (142 atoms): 1,875 to 2,496 s each on 4 vCPUs (AMD EPYC).", "relaxation of the sheet on the film with PET-MAD and D3, 16 runs (178 atoms): 267 to 753 s each on 4 vCPUs (AMD EPYC, Intel Xeon).", "r²SCAN+rVV10 relaxation of the stack in our DFT code, 16 runs (178 atoms): 90 to 401 s each on 16 vCPUs (AMD EPYC, Intel Xeon).", "melt, quench and vibrations of the glass with PET-MAD, on its energy's gradient, 6 runs (104 atoms): 3,271 to 3,430 s each on 4 vCPUs (AMD EPYC).", "r²SCAN relaxation of the glass in our DFT code, 6 runs (104 atoms): 71 to 165 s each on 16 vCPUs (AMD EPYC, Intel Xeon).", "levels of the glass in our DFT code, once with HSE06 and twice with dielectric-dependent PBE0, 6 runs (104 atoms): 218 to 514 s each on 16 vCPUs (AMD EPYC, Intel Xeon)."]}